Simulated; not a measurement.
{"formula": "CsMnTiBr6", "space_group": "C2", "property": "Bader charges", "method": {"name": "r²SCAN+U+rVV10 (U = 1.7 eV on Mn and 1.4 eV on Ti), with Bader's analysis of the density", "program": "our DFT code", "known_error": "In our tests on over 100 crystals, our DFT code's and VASP's mean charges of an element differed by 0.01 e in the median, and by about 0.3 e at most, in perchlorates, where our DFT code's match a calculation with all the electrons."}, "notes": ["A Bader charge is not an oxidation state: in a salt it's usually smaller, and in an alloy it also counts how the atoms share the space.", "Our own script averages the atoms' charges, and gives any maximum of the density on a bond between two like atoms of a non-metal or metalloid to those atoms.", "The remaining notes are on the crystal's structure and ground state.", "The crystal's structure is within 0.1 Å of space group P312.", "In our tests on five chlorides and bromides, the gap in r²SCAN with a U was up to 1.5 eV too narrow.", "r²SCAN+U+rVV10 can choose the wrong magnetic order, or give one to a crystal that really has none.", "With a U, an order of the d orbitals can distort a crystal far more than it really does."], "caution": "The crystal's structure or ground state is in some doubt; see the notes after the results.", "structure": {"cell": {"a": 6.828, "b": 11.779, "c": 8.095, "beta": 90.37}, "sites": [["Cs", "2a", 0, 0, 0], ["Mn", "2b", 0, 0.6698, 0.5], ["Ti", "2b", 0, 0.3328, 0.5], ["Br", "4c", 0.1355, 0.4959, 0.6841], ["Br", "4c", 0.1761, 0.185, 0.6851], ["Br", "4c", 0.1923, 0.8178, 0.6899]], "relaxed_in": "r²SCAN+U+rVV10 (U = 1.7 eV on Mn and 1.4 eV on Ti)", "starting_structure": "a calculated one from the Alexandria database"}, "values": {"mean_charges_e": {"Cs": 0.88, "Mn": 1.36, "Ti": 1.82, "Br": -0.68}, "mean_basin_volumes_Å3": {"Cs": 39.5, "Mn": 12.2, "Ti": 10.4, "Br": 38.1}}, "ground_state": {"method": "r²SCAN+U+rVV10", "program": "our DFT code", "energy_above_hull_meV_per_atom": 53, "magnetic_order": "ferromagnetic", "kind_of_order_is_decided_in_this_method": false}, "notes_on_the_results": {"notes": ["The basins leave out 11% of the cell, where the density is under 0.001 electrons per bohr³.", "The remaining notes are on the crystal's structure and ground state.", "The crystal's relaxation began in space group P312 with 9 atoms in the primitive cell, and didn't keep that symmetry.", "The magnetic order is undecided, since the lowest states are too close to rank with confidence."]}, "run_times": {"this_property": ["Our DFT code, r²SCAN+U+rVV10 single point with Bader charges (9 atoms, 128 k-points, spin-polarised): 50 s on 16 vCPUs (Intel Xeon)."]}}